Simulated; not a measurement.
{"formula": "CoPdTeO6", "space_group": "P-31c", "property": "magnetic ordering temperature, exchange couplings and magnons", "method": {"name": "r²SCAN+U (U = 2.3 eV on Co) fit to collinear orders' energies, with a classical Monte Carlo", "program": "The DFT code and UppASD 6.0.2", "known_error": "On oxides and fluorides with a U it was mostly too low, and came within a quarter of the measured ordering temperature for 7 of 9 in our first test but only 1 of 11 in a second, where it gave 0.1 to 2 times the measured one, and it was far too high for a ferromagnetic iodide."}, "notes": ["These values belong to the calculated collinear order, which may well not be the real one, and another order would have others.", "The couplings are from the energies of collinear orders, with the relaxed crystal held. 11 runs were made, in cells of up to 36 atoms. The k-meshes have 24 to 48 points.", "The model leaves out anisotropy, which can hold a collinear order against a small gain.", "The Curie–Weiss temperature is much rougher than an ordering temperature, and can have the wrong sign where couplings compete.", "A coupling's neighbours are the number of such pairs that an atom of its first site has, on average.", "With the same couplings, quantum spins S would have mean-field and Curie–Weiss temperatures (S + 1)/S times as large as these classical ones.", "With a U the couplings and magnons may still be too strong. Classical spins order too low, which can hide that in the temperature.", "The values leave out spin–orbit coupling.", "The remaining notes are on the crystal's structure and ground state.", "In our tests on oxides, the gap in r²SCAN with a U missed measured ones by 0.5 eV on average, and was about as often too wide as too narrow.", "r²SCAN+U can choose the wrong magnetic order, or give one to a crystal that really has none."], "caution": "Some of these results are doubtful; see the notes after them.", "values": {"neel_temperature_K": null, "mean_field_temperature_K": null, "curie_weiss_temperature_K": -16, "model_keeps_the_order": false, "magnon_bandwidth_meV": null, "mean_spins_with_what_they_induce_μB": {"Co": 3.0}, "chief_couplings": [{"pair": "Co–Co", "distance_Å": 4.46, "neighbours": 2, "spins": "opposed", "J_meV": -0.25}, {"pair": "Co–Co", "distance_Å": 5.09, "neighbours": 6, "spins": "parallel", "J_meV": -0.14}, {"pair": "Co–Co", "distance_Å": 6.77, "neighbours": 6, "spins": "opposed", "J_meV": -0.47}]}, "structure": {"cell": {"a": 5.092, "c": 8.917}, "sites": [["Co", "2b", 0, 0, 0], ["Pd", "2c", "1/3", "2/3", 0.25], ["Te", "2d", "2/3", "1/3", 0.25], ["O", "12i", 0.0085, 0.3541, 0.6314]], "relaxed_in": "r²SCAN+U (U = 2.3 eV on Co)", "starting_structure": "a calculated one from the Alexandria database"}, "ground_state": {"method": "r²SCAN+U", "program": "dft", "energy_above_hull_meV_per_atom": 0, "magnetic_order": "antiferromagnetic"}, "notes_on_the_results": {"notes": ["They are fitted to E = −Σ J e·e over pairs of unit vectors, so a positive J favours parallel spins. There are 4 couplings, out to 8.9 Å, which take in those of longer bonds. Of the couplings, 1 is too small to tell from none, and taken as none. The fit has no separate term for 2 bonds within that reach, the shortest at 6.77 Å, so their couplings are either missing or taken in by others. The fit misses the energies by 0.01 meV per spin, where those energies span 3.3 meV per spin.", "All of one atom's couplings add up to: Co +2.44 meV. In such a sum each counts as positive where it favours this order. In the model, parallel spins lie 3.3 meV per spin above this order, with the structure held.", "Cooled in UppASD, the model ends in a spiral or canted state, 0.29 meV per spin below this order. That gain is 19.1% of the cooled state's energy. In that state the Co–Co pairs at 4.46 Å that are opposed in this order have a mean cosine of +0.31, and the Co–Co pairs at 5.09 Å that are parallel in this order have a mean cosine of −0.50.", "In a classical Monte Carlo (UppASD) the cooled state orders at 8.7 K, against 12 K in mean field. Since that state isn't the collinear order that was calculated, neither of its temperatures is given as a value."]}, "run_times": {"this_property": ["r²SCAN+U single point, 2 runs (18 atoms, 48 k-points, spin-polarised): 15 to 16 s each on 4 vCPUs (AMD EPYC).", "r²SCAN+U single point, 9 runs (36 atoms, spin-polarised): from 14 s to 27 s (both of those: 24 k-points) on 16 vCPUs (AMD EPYC), summing to 2.8 min.", "UppASD, classical Heisenberg Monte Carlo temperature scan with the model's ground state (2 spins and 14 couplings per cell, supercells of some thousands of spins): 22 s on 16 vCPUs (Intel Xeon).", "Together these used 53 vCPU-minutes."]}}